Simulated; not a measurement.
{"formula": "Sr6Y2Al4O15", "space_group": "C2", "property": "Seebeck coefficient against doping and temperature", "of": {"carriers": "electrons"}, "method": {"name": "Boltzmann equation at a constant relaxation time, on HSE06's bands with spin–orbit coupling, as our own script fitted them to its levels and r²SCAN's", "program": "The DFT code and BoltzTraP2 26.3.1", "known_error": "In our only tests with gaps over 1 eV in r²SCAN, on three oxides and TiCoSb, whose gaps reach 2.2 eV, it fell short of all 14 measured coefficients, typically by a third. Our checks add no k-points between the lines that a note describes, so a value can occasionally be off by several times what they show, above all where many bands cross near an edge, as in a supercell."}, "notes": ["Each mass is that of one parabolic band with as many electrons and the same conductivity or Seebeck coefficient.", "The values without an axis are for grains of all orientations side by side. In so low a symmetry the axes are the conductivity's principal ones, which are found anew at each doping and temperature.", "While one sign of carrier conducts, the coefficient depends on how the relaxation time changes with energy, and not on its length. The second set of values has scattering in proportion to the density of states, which in doped crystals missed measurements by more, nearly always falling short, and sometimes had the wrong sign.", "The highest power factor is sought among the dopings of 10¹⁷ to 10²¹ per cm³ that give the coefficient the carriers' own sign, and leave the Fermi level within 0.5 eV of the gap.", "Doping only moves the Fermi level in the static crystal's bands, which is crude at 10²¹ per cm³. Phonon drag and polarons are left out, and whether the crystal can be so doped or so heated isn't calculated.", "The remaining notes are on the crystal's structure and ground state.", "The gap in r²SCAN is typically 20 to 30% too narrow, by our tests."], "caution": "Some of these results are doubtful; see the notes after them.", "structure": {"cell": {"a": 17.579, "b": 5.732, "c": 7.698, "beta": 90.75}, "sites": [["Sr", "2a", 0, 0, 0], ["Sr", "2b", 0, 0.9354, 0.5], ["Sr", "4c", 0.1591, 0.5645, 0.9672], ["Sr", "4c", 0.1733, 0.5452, 0.5043], ["Y", "4c", 0.157, 0.0405, 0.2463], ["Al", "4c", 0.013, 0.5006, 0.2267], ["Al", "4c", 0.1907, 0.0522, 0.7561], ["O", "2a", 0, 0.5041, 0], ["O", "4c", 0.0432, 0.216, 0.272], ["O", "4c", 0.0706, 0.6139, 0.6918], ["O", "4c", 0.0883, 0.7041, 0.2589], ["O", "4c", 0.1371, 0.0327, 0.9482], ["O", "4c", 0.1591, 0.0401, 0.5372], ["O", "4c", 0.2399, 0.3199, 0.7668], ["O", "4c", 0.2394, 0.3292, 0.227]], "relaxed_in": "r²SCAN", "starting_structure": "a calculated one from the Materials Project"}, "values": {"net_doping_per_cm3": [1e+18, 1e+19, 1e+20, 1e+21], "seebeck_coefficient_microvolt_per_K": {"300 K": [-383, -194, -59, null], "600 K": [-473, -278, -110, null], "900 K": [-527, -330, -150, null]}, "seebeck_coefficient_with_scattering_by_density_of_states_microvolt_per_K": {"300 K": [-338, -154, -36, null], "600 K": [-425, -232, -73, null], "900 K": [-476, -280, -106, null]}, "seebeck_coefficient_by_axis_microvolt_per_K": {"best conducting": {"300 K": [-383, -194, -59, null], "600 K": [-473, -278, -110, null], "900 K": [-528, -331, -151, null]}, "second": {"300 K": [-383, -194, -59, null], "600 K": [-473, -278, -110, null], "900 K": [-526, -330, -149, null]}, "third": {"300 K": [-383, -195, -59, null], "600 K": [-474, -279, -110, null], "900 K": [-527, -330, -149, null]}}, "conductivity_over_relaxation_time_1e18_per_ohm_m_s": {"300 K": [0.065, 0.65, 6.1, null], "600 K": [0.063, 0.63, 6.0, null], "900 K": [0.061, 0.61, 5.8, null]}, "conductivity_over_relaxation_time_by_axis_1e18_per_ohm_m_s": {"best conducting": {"300 K": [0.069, 0.68, 6.4, null], "600 K": [0.066, 0.66, 6.3, null], "900 K": [0.064, 0.64, 6.2, null]}, "second": {"300 K": [0.066, 0.65, 6.2, null], "600 K": [0.064, 0.63, 6.0, null], "900 K": [0.061, 0.61, 5.8, null]}, "third": {"300 K": [0.061, 0.6, 5.7, null], "600 K": [0.059, 0.59, 5.6, null], "900 K": [0.057, 0.57, 5.4, null]}}, "fermi_level_above_the_conduction_band_bottom_eV": {"300 K": [-0.05, 0.02, 0.18, null], "600 K": [-0.15, -0.03, 0.16, null], "900 K": [-0.28, -0.1, 0.14, null]}, "conductivity_mass_in_electron_masses": {"300 K": [0.43, 0.44, 0.46, null], "600 K": [0.45, 0.45, 0.47, null], "900 K": [0.46, 0.46, 0.48, null]}, "seebeck_mass_in_electron_masses": {"300 K": [0.42, 0.42, 0.43, null], "600 K": [0.43, 0.43, 0.43, null], "900 K": [0.43, 0.43, 0.44, null]}, "highest_power_factor_over_relaxation_time_1e10_W_per_m_K2_s": {"300 K": 2.7, "600 K": 7.4, "900 K": 13}, "doping_at_that_power_factor_per_cm3": {"300 K": 3e+19, "600 K": 7e+19, "900 K": 1e+20}, "seebeck_coefficient_at_that_power_factor_microvolt_per_K": {"300 K": -129, "600 K": -136, "900 K": -137}, "gap_of_these_bands_eV": 5.73}, "ground_state": {"method": "r²SCAN", "program": "dft", "energy_above_hull_meV_per_atom": 0, "magnetic_order": "none"}, "notes_on_the_results": {"notes": ["The bands are r²SCAN's, corrected by a fit to HSE06's own levels at 36 k-points. Near the edges the fit misses a point that is left out of it by about 2 meV, on average.", "The bands have a gap of 5.73 eV.", "Within 0.3 eV of their bottom, the conduction bands have minima at Γ (one valley).", "The sums count the calculated bands' states within 1.2 eV of the band edges, with BoltzTraP2's limit on the Fermi function's argument (fd._FD_XMAX) set to 60. For the second set, our script finds the mean squared velocity at each energy in bins of 0.005 meV, on up to eight randomly shifted k-meshes.", "BoltzTraP2 interpolated the bands from 430 k-points that symmetry leaves distinct, and misses further points near the edges by about 1 meV. The crystal's lattice planes lie up to 8.8 Å apart, so each k-point near a band edge was put on a line of 16 across the zone, at right angles to those planes. As a check, the sums were repeated with lines of half as many, and with a Fourier series that is smoother from one line to the next, each time with other random shifts. That changes the given tables of Seebeck coefficients and conductivities by 1% or less, with a coefficient's size taken as at least 86 μV/K and at most 500.", "A null Seebeck coefficient at one doping is where the Fermi level would lie over 0.5 eV beyond the gap, which wasn't calculated."]}, "run_times": {"this_property": ["r²SCAN+SOC single point with band energies, 5 runs (27 atoms, 24 k-points): from 31 s (bands at 6 k-points) to 2.2 min (bands at 75 k-points) on 16 vCPUs (AMD EPYC), summing to 6.0 min.", "Gaussian-process model of a hybrid's correction to the bands, 3 runs: 1 to 2 s each on 4 vCPUs, summing to 5 s.", "HSE06+SOC single point with band energies, 4 runs (27 atoms, 15 k-points, light settings): from 91 s (bands at 6 k-points) to 2.4 min (bands at 9 k-points) on 32 vCPUs (AMD EPYC), summing to 7.7 min.", "r²SCAN+SOC single point with band energies, 4 runs (27 atoms, 24 k-points): from 5.0 min to 7.0 min (both of those: bands at 79 k-points) on 16 vCPUs (Intel Xeon), summing to 25 min.", "BoltzTraP2, band interpolation and Boltzmann transport, 3 runs (27 atoms, 44 bands): from 40 s (430 irreducible k-points) to 44 s (276 irreducible k-points) on 4 vCPUs (AMD EPYC), summing to 2.1 min.", "BoltzTraP2, band interpolation and search for valleys (27 atoms, 44 bands, 122 irreducible k-points): 3 s on 4 vCPUs (AMD EPYC).", "Together these used 12 vCPU-hours."]}}